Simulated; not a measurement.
{"formula": "Cs2InCrF6", "space_group": "Fm-3m", "property": "orbital make-up of the electronic states", "method": {"name": "r²SCAN+U (U = 1 eV on Cr), with Löwdin's projections of the states", "program": "our DFT code", "known_error": "In our tests on eleven compounds of Cr to Ni, VASP's U, which acts on other orbitals than our DFT code's, gave the d states 1 to 9 points more of the valence edge, in one made the lowest empty state another band's, and moved the d states' centre up by up to 0.4 eV and the anion's p down by up to 0.6 in the five where those were compared, while another choice of orbitals often changes a share by 10 to 60% of itself."}, "notes": ["Our DFT code projects the states on free atoms' orbitals, made orthogonal by Löwdin's method, and our own script averages over energy, so counts and shares are approximate.", "A shell's centre is the mean energy of the middle 80% of its filled states, over all its element's atoms, and its marks are the means around their 10% and 90% points. Its count includes its share of the bonds, so a formally empty shell has one too.", "What a shell has below the lowest energy that is counted, as in the 2s bands of N, O and F, is left out, so its count can be short.", "Energies are from the valence-band top, and states are counted down to −12 eV, or −17 for Cs 5p and In 5s. A shell may have gaps between its marks, so its centre is a mean and needn't be a level. Weight in a distant band can pull a mark far out, and the centre too.", "The U lowers the filled states of the shell that it acts on and raises the empty ones, so these figures depend on its size.", "The shares of the highest filled and the lowest empty state are means over any states that are degenerate with them. Those within 0.3 eV can differ, since a flatter band nearby can outweigh that state.", "The rest of the states lies in shells that aren't named, such as most elements' outer s, or in no orbital, as between the atoms. Most metals' empty p shells aren't projected on, so their neighbours' counts and shares take in part of that weight.", "The empty d shell of Cs isn't projected on, so the other atoms' shares take in part of that weight.", "These states are calculated without spin–orbit coupling, which would split Cs 5p and In 5p.", "The remaining notes are on the crystal's structure and ground state.", "In our tests on five chlorides and bromides, the gap in r²SCAN with a U was up to 1.5 eV too narrow. We have tested no fluoride, whose gap may be several eV too narrow.", "r²SCAN+U can choose the wrong magnetic order, or give one to a crystal that really has none."], "structure": {"cell": {"a": 9.116}, "sites": [["Cs", "8c", 0.25, 0.25, 0.25], ["In", "4a", 0, 0, 0], ["Cr", "4b", 0.5, 0.5, 0.5], ["F", "24e", 0.2886, 0, 0]], "relaxed_in": "r²SCAN+U (U = 1 eV on Cr)", "starting_structure": "a calculated one from the Alexandria database"}, "values": {"filled_shells": {"Cs 5p": {"electrons_per_atom": 5.9, "centre_eV": -7.18, "lower_mark_eV": -7.4, "upper_mark_eV": -6.1}, "In 5s": {"electrons_per_atom": 1.8, "centre_eV": -1.23, "lower_mark_eV": -5.7, "upper_mark_eV": -0.1}, "In 5p": {"electrons_per_atom": 0.5, "centre_eV": -5.25, "lower_mark_eV": -7.3, "upper_mark_eV": -3.3}, "Cr 3d": {"electrons_per_atom": 3.9, "centre_eV": -2.28, "lower_mark_eV": -5.1, "upper_mark_eV": -0.5}, "F 2p": {"electrons_per_atom": 5.7, "centre_eV": -3.85, "lower_mark_eV": -5.2, "upper_mark_eV": -2.8}}, "shares_within_0.3_eV_of_the_valence_band_top_percent": {"In 5s": 66, "F 2p": 22, "Cr 3d": 4, "the rest": 8}, "shares_within_0.3_eV_of_the_conduction_band_bottom_percent": {"Cr 3d": 64, "F 2p": 14, "In 5p": 13, "In 5s": 1, "the rest": 9}, "shares_of_the_highest_filled_state_percent": {"In 5s": 66, "F 2p": 27, "the rest": 7}, "shares_of_the_lowest_empty_state_percent": {"Cr 3d": 66, "In 5p": 13, "F 2p": 12, "the rest": 8}}, "ground_state": {"method": "r²SCAN+U", "program": "our DFT code", "energy_above_hull_meV_per_atom": 25, "magnetic_order": "antiferromagnetic"}, "notes_on_the_results": {"notes": ["The highest energy at which Cs 5p holds most of the states is −6.84 eV, and the next band begins 0.70 eV above that."]}, "run_times": {"this_property": ["Our DFT code, r²SCAN+U single point with density of states (20 atoms, 5×5×5 k-mesh, 10×10×10 k-mesh for the density of states, spin-polarised): 52 s on 16 vCPUs (Intel Xeon)."]}}